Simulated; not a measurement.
{"property": "hyperfine couplings of a paramagnetic defect, as ESR and ENDOR would see them", "host": "β-Ga₂O₃", "formula": "Ga2O3", "defect": "Ca on a site of Ga next to F on a site of O", "symbol": "Ca_Ga–F_O", "charge": 1, "spin_S": "1/2", "lies_on": "site 1 of O's 3 kinds (3 Ga at a mean 1.91 Å in the crystal) and site 2 of Ga's 2 kinds (6 O at a mean 2.00 Å in the crystal)", "method": "Every coupling is calculated by DFT, and not measured, in the plane-wave PAW program VASP 6.6.1 (a patched build), with the tensors as in Szász, Hornos, Marsman and Gali (Phys. Rev. B 88, 075202). Each is under its method's name: the screened hybrid HSE06; DD-PBE0, an unscreened hybrid with a share of 1/ε∞ = 0.265 of exact exchange (with ε∞ from r²SCAN in our DFT code); the meta-GGA r²SCAN; or the GGA PBEsol. With less exact exchange a trapped carrier tends to spread further. The cell has 170 sites, on r²SCAN's lattice from our DFT code, with the Γ point alone, a cutoff of 405 eV and the PAW files Ca_sv_GW, F, Ga_d_GW and O. The starting structure and the spin came from an earlier search over sites, shapes and spins, in r²SCAN and HSE06 in our DFT code. HSE06 relaxed it at that spin, aiming at forces under 0.05 eV/Å. Each method was then made self-consistent at that one structure and spin, from HSE06's orbitals. The contact term includes VASP's perturbative term for the core's polarisation at F and O, which VASP finds with a GGA's potential in every method. It leaves out the frozen core's polarisation at Ca and Ga. The calculation is scalar-relativistic, with no spin–orbit coupling, and so has no g shift and no orbital term. It has no vibrations either. Nuclear spins, moments and abundances are from EasySpin's table, after Stone (IAEA INDC(NDS)-0658 and 0650).", "lab_check": "For nuclei other than transition-metal guests' own, the method passed its check against 73 measured couplings of 45 centres: HSE06's median error in a coupling's size was 7%, with 65 within 30%. DD-PBE0's was 7%, r²SCAN's 10% and PBEsol's 19%. HSE06's median error in 16 measured quadrupole couplings' sizes was 8%, and 58 of 71 centres had the point group of their source's model. Signs weren't checked, and many of the measured values were read from abstracts or from others' tables. Another 8 measured centres have no finished calculation.", "known_error": "In tests in HSE06 on a few centres, the largest coupling of the atom with the most spin changed by up to 7% in a cell twice as large (5 centres, in SiC, AlN, Si₃N₄ and HfO₂), by up to 3% with a higher cutoff and finer grids (9 centres), and by under 1% when relaxed further (10). In the first two of those tests, weaker couplings changed by up to 11% and 6%. All of those were at the Γ point. For five more centres in smaller cells of InGaZnO₄, In₂O₃ and ZnO, three of them at a mean-value point, the higher cutoff and finer grids changed none by over 4%. In narrower gaps the spin reaches further, and the errors are larger: for Se⁺ in Si, in PBEsol, 512 sites on a mesh changed the nearest Si's coupling by about 20%, and a weaker one by over a factor of two. Each PAW file was tested on a few small radicals or free ions, against all-electron X2C in PySCF in the same functional, with the coupling's operator by our own code. Each isotope below has VASP's error in a for the worst test with s-like spin, and for the worst with pure p or d spin, whose a comes from polarisation alone, where there was such a test. Those errors are percentages of the all-electron HSE06 value, and a positive one lies on the side away from zero. With p or d spin, much of r²SCAN's and PBEsol's difference from HSE06 in a is this error in the core's treatment, so b and the atoms' spins compare the functionals more fairly. The field gradients weren't tested in that way. Quadrupole couplings of B, Zn, Ga, Ge and In may be somewhat off. Searching 61 defects again, with three times the random moves, found a lower state at 7 of their 183 stable charges (4%).", "definitions": "Couplings are for H = S·A·I, with the state's whole spin S, and include the sign of the isotope's magnetic moment. The isotropic part a is the contact term. The axial part b is half of the dipolar principal value of largest size, so an axial tensor has a + 2b along its axis and a − b across it. At g = 2, 28.0 MHz splits a line by 1 mT. Vzz is the electric field gradient's principal value of largest size, and η is |Vxx − Vyy|/|Vzz|. In the methods other than HSE06, b and Vzz are from the principal values whose axes lie nearest to HSE06's. An atom's spin is the net spin, in electrons, of all the space that is nearer to it than to any other atom, so a vacancy's is shared among its neighbours. The parts by angular momentum are those within its PAW sphere, which misses much of a diffuse orbital and can take in some of a neighbour's. Places are in Å from the defect's middle. They and the axes are in the Cartesian frame of the primitive cell below. A small v is a vacancy.", "structure_in_HSE06": {"in_words": "One F lies 0.34 Å from a 3-fold site of O, with 2 Ga at 1.90 to 2.18 Å and 1 Ca at 2.24 Å. One Ca lies on a 6-fold site of Ga, with 5 O at 2.13 to 2.31 Å and 1 F at 2.24 Å. Those two atoms are 2.24 Å apart.", "atoms_as_element_x_y_z_spin": ["F 0.22 -0.87 -0.67 0.00", "Ca -0.22 0.87 0.67 0.00", "Ga -0.39 -0.68 -2.46 0.00", "O -2.32 0.88 0.30 0.01", "Ga -0.25 -2.32 0.89 0.00", "O 1.85 0.88 1.48 0.00", "O -0.34 -0.82 2.17 0.00", "O -0.34 2.57 2.17 0.00", "O 0.21 2.71 -0.65 0.85"]}, "spin_on_all_atoms_by_element": {"HSE06": {"Ca": 0.0, "F": 0.0, "Ga": -0.01, "O": 1.02}, "DD-PBE0": {"Ca": 0.0, "F": 0.0, "Ga": -0.01, "O": 1.02}, "r²SCAN": {"Ca": 0.0, "F": 0.0, "Ga": -0.02, "O": 1.02}, "PBEsol": {"Ca": 0.0, "F": 0.0, "Ga": -0.01, "O": 1.02}}, "isotopes": {"⁴³Ca": {"I": "7/2", "γ/2π_MHz/T": -2.869, "Q_barn": -0.0408, "natural_abundance_percent": 0.135, "tests_on_radicals": {"with s-like spin": {"all_electron_a_in_HSE06_MHz": -299, "VASP's_error_percent": {"HSE06": 2, "r²SCAN": 3, "PBEsol": 3}}, "VASP's_error_in_b_in_HSE06_percent": -3}}, "¹⁹F": {"I": "1/2", "γ/2π_MHz/T": 40.078, "natural_abundance_percent": 100.0, "tests_on_radicals": {"with s-like spin": {"all_electron_a_in_HSE06_MHz": 999, "VASP's_error_percent": {"HSE06": -1, "r²SCAN": 7, "PBEsol": 0}}, "with pure p spin": {"all_electron_a_in_HSE06_MHz": 153, "VASP's_error_percent": {"HSE06": 32, "r²SCAN": 205, "PBEsol": 59}}, "VASP's_error_in_b_in_HSE06_percent": 1}}, "¹⁷O": {"I": "5/2", "γ/2π_MHz/T": -5.774, "Q_barn": -0.0256, "natural_abundance_percent": 0.038, "tests_on_radicals": {"with s-like spin": {"all_electron_a_in_HSE06_MHz": -275, "VASP's_error_percent": {"HSE06": 3, "r²SCAN": 15, "PBEsol": 6}}, "with pure p spin": {"all_electron_a_in_HSE06_MHz": -58.8, "VASP's_error_percent": {"HSE06": 5, "r²SCAN": 69, "PBEsol": 19}}, "VASP's_error_in_b_in_HSE06_percent": 2}}, "⁶⁹Ga": {"I": "3/2", "γ/2π_MHz/T": 10.248, "Q_barn": 0.171, "natural_abundance_percent": 60.108, "tests_on_radicals": {"with s-like spin": {"all_electron_a_in_HSE06_MHz": 1783, "VASP's_error_percent": {"HSE06": -1, "r²SCAN": -3, "PBEsol": 0}}, "with pure p spin": {"all_electron_a_in_HSE06_MHz": -310, "VASP's_error_percent": {"HSE06": 22, "r²SCAN": 31, "PBEsol": 5}}, "VASP's_error_in_b_in_HSE06_percent": -2}}}, "about_the_shells": "No symmetry was imposed on the runs. The approximate point group has those of the crystal's operations that keep the nearby atoms within 0.07 Å (0.2 Å in a flexible network, if its bonds match), and the main spins and their couplings within 15%, in HSE06 or on a mesh if one was run. Spins and tensors are averaged over it, since the supercell and its k-point often have less symmetry than the defect. Where they split like nuclei by more than that, the group found is too low. A shell is the nuclei of one element that lie about as far from the defect's middle and whose principal values match within about 5% of the largest, by symmetry or by chance. Its values are their mean, and its place, neighbours and axis are those of one of them. Only the defect's own atoms, those with the most spin and the most strongly coupled are given, and none that lies nearly as close to the defect's image in the next cell. The values are for one frozen structure, whose spin can be gathered on fewer atoms than ESR finds. A real centre that hops or tunnels between like distortions shows their average, and one on another of the host's sites may differ.", "approximate_point_group": "C1", "shells": [{"nucleus": "⁴³Ca", "count": 1, "role": "the defect's own", "place_Å": "-0.22 0.87 0.67", "from_the_nearest_atom_with_the_most_spin_Å": 2.31, "neighbours": "5 O at 2.13 to 2.31 Å and 1 F at 2.24 Å", "spin_on_each_atom": {"HSE06": -0.001, "DD-PBE0": -0.001, "r²SCAN": -0.003, "PBEsol": -0.003}, "spin_in_its_sphere_in_HSE06": {"s": -0.001, "d": -0.001}, "isotropic_a_MHz": {"HSE06": 2.21, "DD-PBE0": 2.17, "r²SCAN": 2.75, "PBEsol": 2.17}, "axial_b_MHz": {"HSE06": -0.48, "DD-PBE0": -0.49, "r²SCAN": -0.36, "PBEsol": -0.25}, "principal_values_in_HSE06_MHz": [2.74, 2.64, 1.24], "axis_of_b_in_HSE06": "-0.09 0.85 -0.52", "quadrupole_coupling_eQVzz/h_MHz": {"HSE06": 4.47, "DD-PBE0": 4.5, "r²SCAN": 4.19, "PBEsol": 3.88}, "η_in_HSE06": 0.62}, {"nucleus": "¹⁹F", "count": 1, "role": "the defect's own", "place_Å": "0.22 -0.87 -0.67", "from_the_nearest_atom_with_the_most_spin_Å": 3.58, "neighbours": "2 Ga at 1.90 to 2.18 Å and 1 Ca at 2.24 Å", "spin_on_each_atom": {"HSE06": 0.0, "DD-PBE0": 0.0, "r²SCAN": 0.0, "PBEsol": 0.0}, "isotropic_a_MHz": {"HSE06": -0.43, "DD-PBE0": -0.38, "r²SCAN": -0.46, "PBEsol": -0.39}, "core's_part_of_a_in_HSE06_MHz": 0.09, "axial_b_MHz": {"HSE06": 1.26, "DD-PBE0": 1.28, "r²SCAN": 0.98, "PBEsol": 0.68}, "principal_values_in_HSE06_MHz": [2.09, -1.77, -1.62], "axis_of_b_in_HSE06": "-0.03 1.00 0.02"}, {"nucleus": "¹⁷O", "count": 1, "role": "the one with the most spin in HSE06", "place_Å": "0.21 2.71 -0.65", "neighbours": "2 Ga at 1.90 to 2.07 Å and 1 Ca at 2.31 Å", "spin_on_each_atom": {"HSE06": 0.848, "DD-PBE0": 0.861, "r²SCAN": 0.703, "PBEsol": 0.514}, "spin_in_its_sphere_in_HSE06": {"s": 0.013, "p": 0.675}, "isotropic_a_MHz": {"HSE06": -55.8, "DD-PBE0": -57.2, "r²SCAN": -90.3, "PBEsol": -24.6}, "core's_part_of_a_in_HSE06_MHz": 107, "axial_b_MHz": {"HSE06": -126, "DD-PBE0": -127, "r²SCAN": -106, "PBEsol": -75.1}, "principal_values_in_HSE06_MHz": [-307, 71.3, 68.3], "axis_of_b_in_HSE06": "0.99 0.08 -0.11", "quadrupole_coupling_eQVzz/h_MHz": {"HSE06": -14.1, "DD-PBE0": -14.3, "r²SCAN": -11.1, "PBEsol": -6.8}, "η_in_HSE06": 0.55}, {"nucleus": "⁶⁹Ga", "count": 1, "place_Å": "-0.36 2.45 -2.45", "from_the_nearest_atom_with_the_most_spin_Å": 1.9, "neighbours": "4 O at 1.80 to 1.90 Å", "spin_on_each_atom": {"HSE06": -0.005, "DD-PBE0": -0.005, "r²SCAN": -0.005, "PBEsol": -0.003}, "spin_in_its_sphere_in_HSE06": {"s": -0.004, "p": -0.009, "d": 0.005}, "isotropic_a_MHz": {"HSE06": -73.6, "DD-PBE0": -73.2, "r²SCAN": -74.0, "PBEsol": -55.5}, "axial_b_MHz": {"HSE06": 2.0, "DD-PBE0": 2.04, "r²SCAN": 1.64, "PBEsol": 1.68}, "principal_values_in_HSE06_MHz": [-76.7, -74.5, -69.6], "axis_of_b_in_HSE06": "-0.46 -0.06 0.89", "quadrupole_coupling_eQVzz/h_MHz": {"HSE06": 35.5, "DD-PBE0": 35.9, "r²SCAN": 30.9, "PBEsol": 26.8}, "η_in_HSE06": 0.37}, {"nucleus": "⁶⁹Ga", "count": 1, "place_Å": "-0.22 4.07 0.85", "from_the_nearest_atom_with_the_most_spin_Å": 2.07, "neighbours": "6 O at 1.93 to 2.07 Å", "spin_on_each_atom": {"HSE06": -0.005, "DD-PBE0": -0.005, "r²SCAN": -0.006, "PBEsol": -0.004}, "spin_in_its_sphere_in_HSE06": {"s": -0.003, "p": -0.005}, "isotropic_a_MHz": {"HSE06": -43.3, "DD-PBE0": -42.8, "r²SCAN": -44.2, "PBEsol": -37.5}, "axial_b_MHz": {"HSE06": -0.53, "DD-PBE0": -0.53, "r²SCAN": -0.58, "PBEsol": -0.34}, "principal_values_in_HSE06_MHz": [-44.3, -43.1, -42.3], "axis_of_b_in_HSE06": "0.84 0.32 0.44", "quadrupole_coupling_eQVzz/h_MHz": {"HSE06": 15.3, "DD-PBE0": 15.6, "r²SCAN": 12.6, "PBEsol": 10.1}, "η_in_HSE06": 0.6}, {"nucleus": "¹⁷O", "count": 1, "place_Å": "2.53 3.88 -1.64", "from_the_nearest_atom_with_the_most_spin_Å": 2.79, "neighbours": "3 Ga at 1.84 to 1.97 Å", "spin_on_each_atom": {"HSE06": 0.064, "DD-PBE0": 0.058, "r²SCAN": 0.102, "PBEsol": 0.117}, "spin_in_its_sphere_in_HSE06": {"s": 0.002, "p": 0.058}, "isotropic_a_MHz": {"HSE06": -13.7, "DD-PBE0": -13.6, "r²SCAN": -19.2, "PBEsol": -10.7}, "core's_part_of_a_in_HSE06_MHz": 9.47, "axial_b_MHz": {"HSE06": -11.4, "DD-PBE0": -10.6, "r²SCAN": -17.2, "PBEsol": -18.3}, "principal_values_in_HSE06_MHz": [-36.5, -2.44, -2.17], "axis_of_b_in_HSE06": "0.90 0.33 -0.28", "quadrupole_coupling_eQVzz/h_MHz": {"HSE06": 4.16, "DD-PBE0": 4.24, "r²SCAN": 3.39, "PBEsol": 3.15}, "η_in_HSE06": 0.48}, {"nucleus": "¹⁷O", "count": 1, "place_Å": "-2.10 3.89 0.35", "from_the_nearest_atom_with_the_most_spin_Å": 2.78, "neighbours": "3 Ga at 1.86 to 1.95 Å", "spin_on_each_atom": {"HSE06": 0.037, "DD-PBE0": 0.035, "r²SCAN": 0.056, "PBEsol": 0.067}, "spin_in_its_sphere_in_HSE06": {"s": 0.001, "p": 0.034}, "isotropic_a_MHz": {"HSE06": -6.95, "DD-PBE0": -7.21, "r²SCAN": -8.48, "PBEsol": -4.31}, "core's_part_of_a_in_HSE06_MHz": 5.54, "axial_b_MHz": {"HSE06": -6.96, "DD-PBE0": -6.63, "r²SCAN": -9.79, "PBEsol": -10.8}, "principal_values_in_HSE06_MHz": [-20.9, 0.15, -0.14], "axis_of_b_in_HSE06": "0.73 -0.38 -0.57", "quadrupole_coupling_eQVzz/h_MHz": {"HSE06": 6.71, "DD-PBE0": 6.72, "r²SCAN": 6.19, "PBEsol": 5.91}, "η_in_HSE06": 0.16}, {"nucleus": "⁶⁹Ga", "count": 1, "place_Å": "2.91 5.42 -2.81", "from_the_nearest_atom_with_the_most_spin_Å": 4.4, "neighbours": "6 O at 1.94 to 2.08 Å", "spin_on_each_atom": {"HSE06": 0.0, "DD-PBE0": 0.0, "r²SCAN": 0.0, "PBEsol": 0.0}, "spin_in_its_sphere_in_HSE06": {"d": 0.001}, "isotropic_a_MHz": {"HSE06": -9.77, "DD-PBE0": -8.9, "r²SCAN": -15.3, "PBEsol": -12.4}, "axial_b_MHz": {"HSE06": 0.79, "DD-PBE0": 0.76, "r²SCAN": 0.85, "PBEsol": 0.77}, "principal_values_in_HSE06_MHz": [-10.7, -10.4, -8.19], "axis_of_b_in_HSE06": "0.15 0.80 -0.58", "quadrupole_coupling_eQVzz/h_MHz": {"HSE06": 12.0, "DD-PBE0": 12.0, "r²SCAN": 11.7, "PBEsol": 11.4}, "η_in_HSE06": 0.21}], "agreement_between_methods": {"about": "Each is against HSE06. The overlap is 1 − Σ|s − s′|/Σ(|s| + |s′|) over all atoms, and is 1 where their spins are the same. The counts and the mean are over the shells above that have a principal value of 5 MHz or more in HSE06, and the mean is of the changes' sizes, in the principal value whose axis lies nearest to that of HSE06's largest. DD-PBE0 has nearly HSE06's share of exact exchange in this host, so their agreement is little test.", "DD-PBE0": {"overlap_of_the_atoms'_spins": 0.99, "shells_with_the_same_sign_of_a": "6 of 6", "same_strongest_shell": true, "mean_change_in_the_largest_principal_value_percent": 3}, "r²SCAN": {"overlap_of_the_atoms'_spins": 0.85, "shells_with_the_same_sign_of_a": "6 of 6", "same_strongest_shell": true, "mean_change_in_the_largest_principal_value_percent": 23}, "PBEsol": {"overlap_of_the_atoms'_spins": 0.67, "shells_with_the_same_sign_of_a": "6 of 6", "same_strongest_shell": true, "mean_change_in_the_largest_principal_value_percent": 27}}, "host_crystal": {"space_group": "C2/m", "primitive_cell_Å": ["0.0000 3.0398 0.0000", "-1.3888 0.0000 5.6410", "6.1283 -1.5199 0.0022"], "supercell_matrix": [[-2, -2, -1], [-4, 1, 0], [1, -1, -2]], "nearest_image_Å": 12.6}, "run_times": ["a rough start in PBEsol or PBEsol+U, an HSE06 relaxation, and the couplings in HSE06 and then in the three other methods, in VASP (170 atoms): 10,254 s on 32 vCPUs (AMD EPYC)."]}